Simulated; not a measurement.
{"formula": "CoSn2F11", "space_group": "Ibam", "property": "effective masses", "method": {"name": "r²SCAN+U without spin–orbit coupling or phonons, as the bare bands' conductivity masses, averaged over each edge's carriers at 300 K", "program": "The DFT code and BoltzTraP2 26.3.1"}, "notes": ["A carrier's mass is the harmonic mean over directions.", "The distance to the next band is the least at one k-point, among the states within 0.1 eV of the edge.", "The moments are held in their order, which a real crystal may have lost at 300 K. Another order, even of nearly the same energy, can halve or double a heavy mass.", "Values are capped at 50 mₑ. A heavier mass is only rough, and the interpolation's noise can make it far too light.", "These masses can depend strongly on the U, and with the same U two codes differed by a quarter in one of our tests. Real carriers in such a crystal may hop as small polarons, which are left out.", "Coordinates of k are in the reciprocal axes of the conventional cell.", "The remaining notes are on the crystal's structure and ground state.", "In our tests on five chlorides and bromides, the gap in r²SCAN with a U was up to 1.5 eV too narrow. We have tested no fluoride, whose gap may be several eV too narrow.", "r²SCAN+U can choose the wrong magnetic order, or give one to a crystal that really has none."], "caution": "Some of these results are doubtful; see the notes after them.", "structure": {"cell": {"a": 7.715, "b": 9.547, "c": 9.968}, "sites": [["Co", "4a", 0, 0, 0.25], ["Sn", "8j", 0.1189, 0.3081, 0], ["F", "4d", 0.5, 0, 0], ["F", "8j", 0.1396, 0.7166, 0], ["F", "16k", 0.079, 0.1322, 0.1287], ["F", "16k", 0.2166, 0.3889, 0.1604]], "relaxed_in": "r²SCAN+U (U = 2.3 eV on Co)", "starting_structure": "a calculated one from the Alexandria database"}, "values": {"electron_mass_mₑ": "over 50", "electron_masses_by_direction_mₑ": {"along b": "over 50", "along c": "over 50", "along a": "over 50"}, "electron_density_of_states_mass_mₑ": 29, "effective_density_of_conduction_states_at_300_K_per_cm3": 3.9e+21, "conduction_bottom_at": "zone-boundary point k = (0, 0, 1)", "distance_to_the_next_conduction_band_of_its_spin_eV": 0.9, "hole_mass_mₑ": 11, "hole_masses_by_direction_mₑ": {"along c": 8.9, "along a": 11, "along b": 15}, "hole_density_of_states_mass_mₑ": 7.7, "effective_density_of_valence_states_at_300_K_per_cm3": 5.3e+20, "valence_top_at": "Γ", "distance_to_the_next_valence_band_of_its_spin_eV": 0.0}, "ground_state": {"method": "r²SCAN+U", "program": "dft", "energy_above_hull_meV_per_atom": 118, "magnetic_order": "antiferromagnetic"}, "notes_on_the_results": {"notes": ["Electrons, whose edge lies at the zone-boundary point k = (0, 0, 1): 710 mₑ along b, 920 along c and 2500 along a, with a harmonic mean of 1000. Their density-of-states mass, with all bands and valleys, is 28.8 mₑ. At the edge's own wavevector, the next band of its spin lies 1.00 eV higher. Among the states within 0.1 eV of the edge, that vertical distance falls to about 0.90 eV.", "The gap of these bands, 1.47 eV, is well under HSE06's, 3.22, but HSE06 can overstate the gaps of such compounds, so either may be the nearer."], "on_the_method": {"known_error": "We have no test on magnets or on bands as narrow as its electrons' and holes', whose masses depend strongly on the functional and the U, and whose real carriers often hop as small polarons."}}, "run_times": {"this_property": ["r²SCAN+U single point with band energies, 4 runs (28 atoms, 96 k-points, spin-polarised): from 45 s (bands at 38 k-points) to 4.2 min (bands at 320 k-points) on 16 vCPUs (AMD EPYC), summing to 9.0 min.", "BoltzTraP2, band interpolation and Boltzmann transport (28 atoms, 18 bands, 64 irreducible k-points): 7 s on 4 vCPUs (AMD EPYC).", "Together these used 2.4 vCPU-hours."]}}